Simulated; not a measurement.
{"formula": "ScPaVO6", "space_group": "C2", "property": "effective masses", "method": {"name": "r²SCAN without spin–orbit coupling or phonons, as the bare bands' conductivity masses, averaged over each edge's carriers at 300 K", "program": "The DFT code and BoltzTraP2 26.3.1"}, "notes": ["A carrier's mass is the harmonic mean over directions.", "The distance to the next band is the least at one k-point, among the states within 0.1 eV of the edge.", "A density-of-states mass is that of one band with both spins which would hold as many carriers.", "The moments are held in their order, which a real crystal may have lost at 300 K. Another order, even of nearly the same energy, can halve or double a heavy mass.", "In reality an actinide's 5f bands are much changed by spin–orbit coupling and by correlation, which are left out, so the figures for any edge that is made of them are only a rough guide.", "Coordinates of k are in the reciprocal axes of the conventional cell.", "The remaining notes are on the crystal's structure and ground state.", "Few compounds of Pa have been made, so a missing competing phase is likelier than usual.", "r²SCAN can choose the wrong magnetic order, or give one to a crystal that really has none."], "caution": "Some of these results are doubtful; see the notes after them.", "structure": {"cell": {"a": 5.179, "b": 8.889, "c": 9.553, "beta": 90.08}, "sites": [["Sc", "4c", 0.0097, 0, 0.2494], ["Pa", "2a", 0, 0.3305, 0], ["Pa", "2b", 0, 0.3302, 0.5], ["V", "4c", 0.0041, 0.6651, 0.2501], ["O", "4c", 0.1413, 0.8137, 0.6404], ["O", "4c", 0.1527, 0.5046, 0.6327], ["O", "4c", 0.156, 0.5129, 0.1413], ["O", "4c", 0.1641, 0.8231, 0.1339], ["O", "4c", 0.1768, 0.1639, 0.6338], ["O", "4c", 0.1908, 0.1638, 0.1318]], "relaxed_in": "r²SCAN", "starting_structure": "a calculated one from the Alexandria database"}, "values": {"electron_mass_mₑ": 17, "electron_masses_by_direction_mₑ": {"at 2° from c": 11, "at 2° from the normal to the bc plane": 24, "along b": 24}, "electron_density_of_states_mass_mₑ": 12, "effective_density_of_conduction_states_at_300_K_per_cm3": 1.1e+21, "conduction_bottom_at": "near k = (0.08, 0.42, −0.42)", "distance_to_the_next_conduction_band_of_its_spin_eV": 0.0, "distance_to_the_conduction_bottom_of_the_other_spin_eV": 0.58, "hole_mass_mₑ": 10, "hole_masses_by_direction_mₑ": {"at 2° from [101]": 5.1, "at 27° from a": 13, "along b": 33}, "hole_density_of_states_mass_mₑ": 8.5, "effective_density_of_valence_states_at_300_K_per_cm3": 6.2e+20, "valence_top_at": "near k = (0.6, 0, 0.32)", "distance_to_the_next_valence_band_of_its_spin_eV": 0.02, "distance_to_the_valence_top_of_the_other_spin_eV": 1.62}, "ground_state": {"method": "r²SCAN", "program": "dft", "energy_above_hull_meV_per_atom": 76, "magnetic_order": "ferromagnetic", "kind_of_order_is_decided_in_this_method": false}, "notes_on_the_results": {"notes": ["The gap of these bands, 0.75 eV, is well under HSE06's, 2.83, but HSE06 can overstate the gaps of such compounds, so either may be the nearer.", "The remaining notes are on the crystal's structure and ground state.", "The crystal's relaxation began in space group P312 with 9 atoms in the primitive cell, and didn't keep that symmetry.", "Without a U, the gap in r²SCAN of a compound with moments on an open d shell can be several times too narrow."], "on_the_method": {"known_error": "We have no test on magnets or on bands as narrow as its electrons' and holes', whose masses depend strongly on the functional, and whose real carriers often hop as small polarons."}}, "run_times": {"this_property": ["r²SCAN single point with band energies, 5 runs (18 atoms, 180 k-points, spin-polarised): from 46 s (bands at 1 k-point) to 2.4 min (bands at 320 k-points) on 16 vCPUs (Intel Xeon), summing to 7.9 min.", "BoltzTraP2, band interpolation and Boltzmann transport (18 atoms, 6 bands, 339 irreducible k-points): 5 s on 4 vCPUs (Intel Xeon).", "Together these used 2.1 vCPU-hours."]}}